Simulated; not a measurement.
{"formula": "NbCrPt6", "space_group": "P4/mmm", "property": "magnetic moments under pressure", "method": {"name": "r²SCAN, from cells of slightly less and more volume with the shape and atoms relaxed, at 0 K", "program": "dft", "known_error": "In our tests of r²SCAN on three strongly magnetic metals, the net moment's fall with pressure was within 12% of the measured one in two of them, but three times too small in YFe₂, and in 29 crystals whose d ln m/d ln V was 1 or more, another meta-GGA found no magnetic order in half, and typically differed by a factor of two in the rest."}, "notes": ["The values leave out spin–orbit coupling.", "The remaining notes are on the crystal's structure and ground state.", "r²SCAN can give a metal moments that are too large, or that the real one lacks, and can choose the wrong order."], "caution": "The crystal's structure or ground state is in some doubt; see the notes after the results.", "values": {"log_moment_slope_with_log_volume": 0.29, "hydrostatic_bulk_modulus_GPa": 247}, "structure": {"cell": {"a": 3.947, "c": 7.866}, "sites": [["Nb", "1a", 0, 0, 0], ["Cr", "1b", 0, 0, 0.5], ["Pt", "1c", 0.5, 0.5, 0], ["Pt", "1d", 0.5, 0.5, 0.5], ["Pt", "4i", 0, 0.5, 0.2467]], "relaxed_in": "r²SCAN", "starting_structure": "a calculated one from the Alexandria database"}, "ground_state": {"method": "r²SCAN", "program": "dft", "energy_above_hull_meV_per_atom": 0, "magnetic_order": "ferromagnetic", "kind_of_order_is_decided_in_this_method": false}, "notes_on_the_results": {"notes": ["With 2% less and more volume (steps of 0.02 in ln V), and the shape and atoms relaxed, in the same magnetic order, the pressure changes by +5.20 and −4.68 GPa, which is a bulk modulus of 247 GPa. Each 1% of volume changes a by 0.33% and c by 0.33%.", "The integral of the spin density's size, which is 0.53 μB per atom, changes by −0.58% when squeezed and by +0.59% when stretched, so d ln m/d ln V is 0.29. The net moment changes by −0.006 and +0.006 μB per formula unit.", "The remaining notes are on the crystal's structure and ground state.", "The magnetic order is undecided, since the lowest states are too close to rank with confidence."]}, "run_times": {"this_property": ["r²SCAN relaxation in a fixed cell, 7 runs (8 atoms, 810 k-points, spin-polarised): from 15 s to 20 s (both of those: 2 steps) on 16 vCPUs (AMD EPYC), summing to 2.2 min."]}}